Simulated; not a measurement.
{"material": "amorphous SiO₂/largely crystalline HfO₂ with an oxide layer of 75% Gd and 25% In", "family": "dipole layers between amorphous silica and largely crystalline hafnia", "design": {"dopant": "Gd", "codopant": "In", "share": 25}, "added_cations_1e14_per_cm2": {"Gd": 5.44, "In": 1.81}, "method": "Learned potentials made this structure. NEP89 quenched the two films, and PET-MAD relaxed them, and then, with every mass set to 25 u, melted the middle of the stack at 5000 K, held it at 3200 K for 4.5 ps, cooled it to 1400 K in 9 ps and then to 100 K, and relaxed it. r²SCAN in VASP at 420 eV (PAW, Γ point, dipole correction) then relaxed it for up to 12 steps, towards 0.12 eV/Å. Atoms tagged 0 stayed where the potentials put them, and those tagged 2 moved as one body. A threshold shift is the vacuum step of a blank, which is the same stack with a layer of HfO₂, less this stack's. The learned potential is poor for open 4f shells, so it melted Y in place of Gd, and only the DFT relaxation tells the two apart. There Gd is trivalent, with its 4f electrons held in the core, so their levels are left out of the gap. Our DFT code has no PAW file of Eu, Gd or Yb with 4f in the core, so VASP calculated these cells. The undoped ones are our DFT code's.", "check_against_measurements": "This method missed its check: for six elements, differences between mean shifts were 0.32 V off, where 0.25 was allowed and predicting no change gives 0.44. That supports a large change's direction, and not its size. The other quantities are unchecked. Measured with Gd alone, in other stacks: about −0.35 V from a cap of unknown dose, though +0.11 V without the gate's silicon overlayer (Caraveo-Frescas et al., Applied Physics Letters, 2012). No measured shift was compared for In.", "limits": "There is no silicon channel, gate metal or fixed charge, and the layer was put at the interface by hand. The potentials have no explicit long-range electrostatics. PET-MAD's energies favour large dipoles more than r²SCAN's do, so it probably exaggerates differences between layers. The slab's free faces can set its gap. The melt's height is fixed by an assumed volume for each oxide, which the added thickness mostly repeats.", "note": "This is one small glass. Its step scatters from glass to glass by 0.6 to 1.2 V, depending on the layer, so only the mean of many is a prediction. A state's shares are of its weight inside VASP's PAW spheres, and another division would give other shares.", "zero_of_the_shifts": "The blank only adds HfO₂ to HfO₂, which should shift nothing, yet its vacuum step lies 0.26 ± 0.05 V from that of the stack with no layer, for an unknown cause. So the zero of these shifts is unsure by about that much, and those from the blank were mostly more negative than the measured ones.", "threshold_shift_of_all_cells_V": {"mean": -0.324, "standard_error": 0.075, "cells": 127, "mean_from_the_stack_with_no_layer": -0.064}, "r2SCAN": {"vacuum_step_hafnia_less_silica_eV": -0.577, "slab_gap_eV": 3.009, "highest_filled_state_shares": {"Si": 0.0, "O": 0.91, "Hf": 0.06, "Gd": 0.03, "In": 0.0}, "lowest_empty_state_shares": {"Si": 0.01, "O": 0.34, "Hf": 0.09, "Gd": 0.22, "In": 0.34}, "threshold_shift_V": -1.825, "largest_force_left_eV_per_angstrom": 1.319, "dopants": {"Gd": {"effective_coordination_number": 4.99, "oxygen_bond_angstrom": 2.273, "share_of_its_oxygens_on_Si": 0.62, "share_of_its_oxygens_on_Hf": 0.46}, "In": {"effective_coordination_number": 4.75, "oxygen_bond_angstrom": 2.162, "share_of_its_oxygens_on_Si": 0.33, "share_of_its_oxygens_on_Hf": 0.67}}, "Si_O_Si_bridges": 39, "oxygens_on_one_Si": 18, "O_O_bonds": 0}, "structure_from_the_learned_potentials": {"cell_angstrom": [10.5, 10.5, 29.0], "elements": "Si O O O O O Si Si Si O O Si O O O O Si O Si O O Si Si O O O Si O O Si O O Si Si O Si O Si O O Si Si Si O O O O O Si O O O O O O O O O Si O O O Si O Si O Si O O O Si O Hf Hf Hf O O O O O O O O O O O O Hf Hf Hf O O Hf Hf Hf O Hf Hf O Hf Hf O O O O O Hf O O O Hf Hf O Hf O O O Hf O Hf O O O O O O O O Hf O O O O O O Hf Hf Hf O Hf O O O O O Gd O O Gd O O O O O In In Gd O O Gd O Gd O Gd", "tags": "11100010111010010101100000010100011110001100100101010010101101101001010122221122211221111112112221212121112211112111221221111222221221212221112211111111111111111111", "positions_angstrom": [[9.725, 4.343, 11.141], [9.131, 5.048, 9.77], [3.919, 10.144, 9.45], [1.648, 9.165, 5.551], [3.771, 7.743, 5.173], [7.476, 1.032, 5.814], [4.094, 2.673, 16.188], [8.667, 5.42, 8.227], [7.142, 3.318, 12.454], [4.262, 4.235, 15.686], [5.981, 3.52, 11.287], [5.131, 8.196, 5.96], [9.972, 8.572, 11.392], [7.151, 5.95, 8.107], [3.136, 3.356, 7.116], [3.399, 6.433, 14.14], [9.757, 3.975, 6.205], [9.944, 5.534, 12.235], [4.71, 3.02, 7.088], [1.704, 4.651, 14.952], [2.026, 4.439, 9.16], [0.182, 9.459, 6.167], [2.316, 7.725, 5.869], [6.136, 0.165, 7.836], [9.752, 8.157, 5.83], [8.655, 4.036, 7.393], [6.038, 0.501, 6.276], [2.002, 9.411, 11.242], [9.465, 2.635, 5.399], [2.183, 4.04, 10.726], [4.958, 1.707, 6.15], [1.26, 6.576, 5.45], [10.224, 6.617, 6.014], [3.436, 9.093, 10.6], [4.565, 9.158, 11.852], [4.998, 2.691, 10.272], [7.184, 4.462, 13.584], [5.891, 5.716, 7.118], [1.317, 1.88, 8.418], [0.708, 3.971, 6.922], [5.534, 10.47, 9.327], [3.152, 5.419, 15.335], [0.189, 0.71, 8.576], [9.818, 6.382, 7.586], [6.965, 9.678, 12.705], [0.458, 9.828, 7.743], [9.933, 0.17, 5.451], [5.591, 1.176, 10.459], [9.016, 1.282, 6.167], [0.635, 3.499, 11.041], [6.062, 6.858, 5.944], [0.021, 0.344, 10.11], [9.345, 1.273, 7.788], [4.539, 5.926, 8.01], [3.55, 7.645, 9.858], [2.402, 7.455, 7.479], [6.732, 7.286, 11.668], [9.585, 5.311, 5.276], [0.396, 9.872, 11.367], [2.477, 5.278, 11.645], [4.741, 8.423, 7.531], [0.458, 1.949, 17.946], [9.665, 8.346, 15.272], [5.104, 2.772, 8.632], [6.22, 8.772, 11.552], [5.697, 9.625, 5.454], [1.774, 3.389, 7.987], [9.514, 9.994, 15.544], [5.662, 4.224, 6.518], [3.44, 2.929, 10.753], [3.788, 7.325, 8.286], [6.405, 9.295, 10.016], [4.404, 4.587, 23.387], [7.904, 9.839, 23.405], [6.154, 1.922, 22.29], [7.904, 0.807, 22.013], [2.756, 7.428, 20.183], [1.828, 9.438, 17.325], [6.155, 8.545, 23.775], [4.405, 3.334, 21.802], [7.907, 8.589, 21.82], [9.648, 7.655, 20.253], [4.491, 10.197, 18.05], [6.152, 5.734, 23.82], [6.15, 0.488, 23.826], [6.28, 9.96, 19.898], [6.078, 2.106, 20.025], [2.695, 6.049, 18.652], [4.386, 8.9, 19.758], [6.122, 6.054, 18.573], [6.158, 7.453, 20.154], [4.404, 0.806, 22.005], [9.701, 6.055, 17.94], [0.794, 3.371, 19.686], [4.403, 9.841, 23.402], [0.903, 0.808, 22.006], [0.904, 4.588, 23.393], [0.633, 3.426, 16.268], [4.406, 8.586, 21.819], [6.143, 0.796, 18.426], [7.902, 4.586, 23.391], [7.938, 1.85, 18.062], [2.654, 0.491, 23.823], [9.622, 2.246, 20.229], [4.43, 7.551, 18.236], [6.186, 4.625, 20.067], [2.655, 7.177, 22.3], [9.65, 3.295, 23.766], [9.606, 4.674, 19.528], [2.828, 6.425, 16.582], [7.927, 3.428, 19.626], [0.923, 8.686, 19.629], [9.657, 8.547, 23.776], [7.982, 8.681, 19.65], [2.64, 2.165, 19.985], [1.174, 4.512, 17.912], [7.904, 6.062, 22.007], [9.653, 1.925, 22.294], [2.579, 4.625, 20.053], [9.655, 7.178, 22.301], [2.656, 5.735, 23.82], [9.785, 9.878, 18.936], [6.272, 6.399, 16.434], [7.455, 9.852, 17.521], [4.948, 1.715, 15.24], [2.655, 3.295, 23.758], [0.899, 3.335, 21.809], [9.655, 0.49, 23.827], [2.654, 1.924, 22.289], [7.903, 3.335, 21.805], [4.401, 4.956, 18.298], [9.654, 5.735, 23.821], [0.905, 6.06, 22.006], [2.566, 9.899, 19.883], [0.904, 8.585, 21.819], [9.402, 0.645, 17.361], [0.904, 9.842, 23.401], [6.154, 7.177, 22.299], [6.152, 3.293, 23.76], [4.386, 3.537, 19.719], [0.11, 7.832, 14.073], [9.724, 2.087, 15.602], [4.405, 6.06, 22.002], [2.654, 8.547, 23.773], [4.619, 2.362, 17.782], [8.688, 7.342, 12.528], [5.02, 9.21, 15.281], [0.189, 0.297, 12.673], [5.359, 0.303, 13.635], [0.894, 7.002, 18.544], [2.504, 2.315, 16.277], [7.94, 7.148, 18.362], [9.572, 4.832, 16.282], [7.458, 4.542, 17.924], [3.467, 8.5, 16.5], [6.738, 8.371, 16.146], [2.554, 0.833, 18.158], [8.152, 7.952, 14.679], [7.053, 1.848, 13.221], [7.382, 4.706, 15.715], [9.836, 7.606, 16.651], [1.442, 6.237, 13.188], [8.632, 3.26, 11.722], [9.114, 0.961, 13.792]]}, "structure_after_r2SCAN": {"cell_angstrom": [10.5, 10.5, 29.0], "elements": "Si O O O O O Si Si Si O O Si O O O O Si O Si O O Si Si O O O Si O O Si O O Si Si O Si O Si O O Si Si Si O O O O O Si O O O O O O O O O Si O O O Si O Si O Si O O O Si O Hf Hf Hf O O O O O O O O O O O O Hf Hf Hf O O Hf Hf Hf O Hf Hf O Hf Hf O O O O O Hf O O O Hf Hf O Hf O O O Hf O Hf O O O O O O O O Hf O O O O O O Hf Hf Hf O Hf O O O O O Gd O O Gd O O O O O In In Gd O O Gd O Gd O Gd", "tags": "11100010111010010101100000010100011110001100100101010010101101101001010122221122211221111112112221212121112211112111221221111222221221212221112211111111111111111111", "positions_angstrom": [[9.757, 4.285, 11.083], [9.127, 5.014, 9.744], [3.893, 10.219, 9.425], [1.648, 9.165, 5.551], [3.771, 7.743, 5.173], [7.476, 1.032, 5.814], [3.52, 3.01, 15.732], [8.667, 5.42, 8.227], [7.085, 3.653, 12.269], [3.668, 4.556, 15.188], [5.994, 3.776, 11.038], [5.131, 8.196, 5.96], [10.068, 8.293, 11.351], [7.151, 5.95, 8.107], [3.136, 3.356, 7.116], [2.875, 7.03, 13.991], [9.757, 3.975, 6.205], [9.984, 5.487, 12.118], [4.71, 3.02, 7.088], [1.181, 4.952, 14.488], [2.041, 4.419, 9.179], [0.182, 9.459, 6.167], [2.316, 7.725, 5.869], [6.136, 0.165, 7.836], [9.752, 8.157, 5.83], [8.655, 4.036, 7.393], [6.038, 0.501, 6.276], [1.952, 9.315, 11.252], [9.465, 2.635, 5.399], [2.17, 4.008, 10.753], [4.958, 1.707, 6.15], [1.26, 6.576, 5.45], [10.224, 6.617, 6.014], [3.417, 9.152, 10.566], [4.521, 9.318, 11.799], [4.986, 2.773, 10.247], [7.307, 4.993, 13.154], [5.891, 5.716, 7.118], [1.317, 1.88, 8.418], [0.708, 3.971, 6.922], [5.518, 10.557, 9.328], [2.538, 5.737, 14.939], [0.189, 0.71, 8.576], [9.818, 6.382, 7.586], [6.867, 10.135, 12.662], [0.458, 9.828, 7.743], [9.933, 0.17, 5.451], [5.568, 1.262, 10.491], [9.016, 1.282, 6.167], [0.637, 3.406, 10.997], [6.062, 6.858, 5.944], [-0.014, 0.227, 10.07], [9.345, 1.273, 7.788], [4.539, 5.926, 8.01], [3.537, 7.694, 9.849], [2.402, 7.455, 7.479], [6.586, 7.535, 11.808], [9.585, 5.311, 5.276], [0.284, 9.73, 11.324], [2.484, 5.251, 11.647], [4.741, 8.423, 7.531], [-0.106, 2.209, 17.441], [9.355, 8.586, 15.124], [5.104, 2.772, 8.632], [6.212, 9.042, 11.614], [5.697, 9.625, 5.454], [1.774, 3.389, 7.987], [9.197, 10.256, 15.212], [5.662, 4.224, 6.518], [3.44, 2.911, 10.786], [3.788, 7.325, 8.286], [6.414, 9.421, 10.034], [3.862, 4.82, 22.833], [7.362, 10.073, 22.852], [5.611, 2.156, 21.737], [7.362, 1.041, 21.459], [2.329, 7.693, 19.59], [1.37, 9.46, 16.984], [5.613, 8.778, 23.221], [3.863, 3.567, 21.249], [7.365, 8.822, 21.266], [9.016, 7.854, 19.643], [3.919, 10.591, 17.614], [5.609, 5.967, 23.266], [5.608, 0.722, 23.273], [5.768, 10.246, 19.301], [5.554, 2.372, 19.52], [2.08, 6.19, 18.243], [3.837, 9.194, 19.194], [5.56, 6.373, 18.085], [5.636, 7.711, 19.659], [3.862, 1.04, 21.451], [9.002, 6.427, 17.616], [0.277, 3.574, 19.174], [3.861, 10.074, 22.848], [0.361, 1.041, 21.452], [0.361, 4.822, 22.839], [0.129, 3.746, 15.777], [3.864, 8.82, 21.265], [5.574, 1.133, 17.868], [7.36, 4.82, 22.837], [7.327, 2.364, 17.49], [2.111, 0.724, 23.269], [9.06, 2.462, 19.681], [4.164, 7.963, 17.576], [5.65, 4.877, 19.531], [2.113, 7.41, 21.746], [9.108, 3.528, 23.212], [9.167, 4.9, 19.073], [2.197, 6.615, 16.26], [7.428, 3.73, 19.158], [0.388, 8.9, 18.975], [9.114, 8.78, 23.222], [7.448, 9.046, 19.179], [2.106, 2.38, 19.472], [0.841, 4.593, 17.447], [7.362, 6.296, 21.453], [9.111, 2.159, 21.741], [2.075, 4.816, 19.647], [9.113, 7.411, 21.747], [2.113, 5.969, 23.266], [9.183, 10.184, 18.434], [5.804, 6.444, 15.888], [6.889, 10.414, 16.808], [4.581, 2.113, 14.911], [2.113, 3.528, 23.204], [0.357, 3.568, 21.255], [9.113, 0.723, 23.273], [2.112, 2.157, 21.735], [7.361, 3.568, 21.252], [3.881, 5.28, 17.853], [9.111, 5.968, 23.267], [0.363, 6.293, 21.453], [1.986, 10.135, 19.412], [0.362, 8.819, 21.265], [8.789, 1.02, 16.886], [0.362, 10.075, 22.848], [5.612, 7.411, 21.745], [5.61, 3.526, 23.206], [3.866, 3.798, 19.214], [-0.195, 7.88, 14.007], [9.176, 2.392, 15.13], [3.863, 6.293, 21.448], [2.112, 8.781, 23.219], [4.037, 2.732, 17.318], [8.469, 7.019, 12.666], [4.587, 9.496, 14.883], [-0.004, 0.169, 12.581], [4.999, 0.654, 13.435], [0.328, 7.009, 18.336], [1.964, 2.526, 15.687], [7.232, 7.701, 17.694], [9.097, 5.168, 15.95], [7.146, 5.089, 17.611], [2.942, 8.582, 15.887], [6.232, 8.514, 15.813], [1.93, 1.056, 17.648], [7.858, 8.094, 14.56], [6.704, 2.35, 13.171], [6.946, 4.678, 15.416], [9.523, 8.02, 16.598], [1.255, 6.834, 12.468], [8.592, 3.238, 11.65], [8.718, 1.04, 13.375]]}, "run_times": ["melt and quench of 2 cells with the learned potential PET-MAD, 64 runs (164 atoms): 2,525 to 8,018 s each on 4 vCPUs (AMD EPYC, Intel Xeon).", "r²SCAN relaxation in VASP, 128 runs (164 atoms): 1,011 to 12,956 s each on 16 vCPUs (AMD EPYC, Intel Xeon).", "HSE06 single point in VASP, 4 runs (164 atoms): 1,352 to 2,880 s each on 16 vCPUs (AMD EPYC)."]}